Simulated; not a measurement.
{"film": "organosilicate glass (SiCOH) with one methyl group to three Si", "gas": "H₂", "bond": "Si–CH₃", "reaction": "Si–CH₃ + H₂ → Si–H + CH₄", "method": "Plane-wave PAW DFT in VASP 6.6.1, at Γ, in fixed periodic cells with one molecule and no spin. The learned potential PET-MAD, with D3(BJ), proposed paths from each bond's roomiest sides, chose the bonds that DFT repeats, and chose the optimiser's steps. r²SCAN+rVV10 converged every minimum and saddle on its own forces at 400 eV, and relaxed down both sides of each saddle. Vibrations, and the energies that an outcome or a doubt quotes, are also at those settings. The other energies are single points at those structures, at 600 eV and with harder PAW datasets for most non-metals, in r²SCAN+rVV10, r²SCAN, rev-vdW-DF2 and PBE0-D3(BJ), of which the last three may prefer other structures. The top and the products were also tried as a triplet and with opposed spins, in r²SCAN+rVV10.", "cells": "The film is modelled by 5 periodic cells, with no surface, which were chosen from 12 for a low energy and a wide gap. Each was built from chosen groups, with no dangling bond, by Wooten, Winer and Weaire's bond switching on our own rough springs, at a chosen 1.72 g/cm³, so its chemistry is assumed, and a deposited film has more defects. The learned potential PET-MAD-S 1.6 then relaxed each, with or without a brief anneal, and kept whichever of 60 or more local disturbances lowered it, and r²SCAN+rVV10 relaxed it to zero stress. This record uses 3 of them, with their atoms relaxed again in VASP.", "atoms_in_a_cell": {"Si": 30, "C": 10, "O": 55, "H": 30}, "check_against_measurements": "These reactions missed our check against the literature, which is thin, and covers only H₂O and H₂ at Si–O, Ge–O, Si–Si and Si–N. With zero-point energies, r²SCAN+rVV10's lowest energies of reaction were 0.5 to 1.6 eV under four measured enthalpies, in silica, a sodium silicate and amorphous silicon, with one sign right. That mean error of 1.1 eV, or 530% of their size, misses both our first mark of 35% and the looser 0.3 eV that replaced it. Looking afterwards, we found each measured value between our lowest and typical ones, so these quickly made cells' most strained bonds are probably weaker than those that such measurements see. Only two of three measured orders were right, as H₂ came out harder to free from silicon than from its nitride. Two barriers met their mark of 25% on average, which says little: H₂'s release from silicon was 36% too high, and SiO₂'s typical barrier for H₂O matched a value that a model only extrapolates from the growth of cracks.", "known_errors": "In 14 such reactions of small molecules, all four functionals put the top too low against CCSD(T), by 0.16 to 0.23 eV on average (12 to 18%). So their agreement doesn't bound the error, and a rate may be 10³ to 10⁴ times too high at 25 °C, though tunnelling would raise the true one. Their energies of reaction were 0.03 to 0.05 eV off (4 to 8%). At 26 bonds in films, none of them a sulphide or selenide, our second DFT code agreed in r²SCAN+rVV10 to about 0.01 eV (1 to 2%). So did a 2×2×2 mesh, but for In₂O₃ and silicon's Si–Si, where it was 0.05 to 0.08 eV higher (3 to 13%). The search can miss the molecule's lowest pose near a bond, which leaves a barrier too low. The rest is by the learned potential. In a cell twice as wide, tops moved by 0.05 eV on average (3%) and products by 0.08 eV (13%), mostly down. The choice of random bonds leaves a typical value unsure by about 0.2 eV (11% of a top, and 27% of an energy of reaction), and a lowest value depends on these cells' few most strained bonds. In eight cases of silicon's compounds with no metal, a search with twice the effort moved no lowest or median top or energy of reaction by over 0.07 eV (7% of their mean size).", "definitions": "The molecule H–Y splits across one of the film's bonds M–X, to give M–Y and X–H. Here M is Si, X is C, and Y is the molecule's other H. Energies over the free gas include the strain of making room in a cell of fixed volume, which a surface would spare, and which can outweigh the bonds' own energies in a dense film or for a large molecule. The molecule reacts alone, inside the film. A second molecule, a surface, a charge or a radical can lower the barrier greatly. Other reactions, as where H goes to an atom that isn't bonded to M, weren't searched, and may be easier or end lower. These products too may lie lower once they have moved further apart. The top is the path's highest saddle, and the barrier counts from the lowest minimum found before it, which is usually the intact molecule near the bond or bound to M. Its way through the film to that minimum isn't included, and may be the slower step. The potential also proposed other forms of the molecule and of the products near the path's two ends, and the ways between those and the path weren't followed. The energy of reaction is that of the products' lowest form found, with the molecule that leaves taken to the gas. Where the film relaxed lower once the gas was taken away, energies count from that. Rates are for one bond, by harmonic transition-state theory, with no tunnelling or back reaction. Only the molecule, M, X and X's own H vibrate, none more softly than 60 cm⁻¹. A prefactor goes with the barrier as given, and so holds the zero-point term. The rate at 1 bar is the rate once there times the chance that a molecule is there, in equilibrium with an ideal gas, and free energies have each gas at 1 bar. The film needn't last at these temperatures.", "search": "The cells have 30 such bonds. The potential searched 24 at random, and 6 more whose tops or products were their cell's lowest in a quicker look at the rest. At the random ones it found a saddle at 24. Those counts aren't DFT's.", "summary_eV": {"the lowest top over the free gas": {"r²SCAN+rVV10": 2.76, "r²SCAN": 2.83, "rev-vdW-DF2": 2.75, "PBE0-D3(BJ)": 2.77}, "the barrier at the bond with the lowest top": {"r²SCAN+rVV10": 2.54, "r²SCAN": 2.52, "rev-vdW-DF2": 2.5, "PBE0-D3(BJ)": 2.57}, "the lowest energy of reaction": {"r²SCAN+rVV10": -0.12, "r²SCAN": -0.31, "rev-vdW-DF2": -0.16, "PBE0-D3(BJ)": -0.17}, "a typical top over the free gas": {"r²SCAN+rVV10": 2.92, "r²SCAN": 3.01, "rev-vdW-DF2": 2.93, "PBE0-D3(BJ)": 2.94, "note": "It's over 3 bonds."}, "a typical barrier": {"r²SCAN+rVV10": 2.97, "r²SCAN": 2.97, "rev-vdW-DF2": 2.95, "PBE0-D3(BJ)": 3.01, "note": "It's over 3 bonds."}, "a typical energy of reaction": {"r²SCAN+rVV10": 0.01, "r²SCAN": -0.14, "rev-vdW-DF2": 0.01, "PBE0-D3(BJ)": -0.02, "note": "It's over 3 bonds."}}, "methods_agree_on": {"the sign of the lowest energy of reaction": true, "the sign of a typical energy of reaction": false, "the order of the bonds' tops": true, "the order of their energies of reaction": true}, "bonds": [{"cell": 1, "atoms_M_and_X": [7, 35], "chosen_for": "a low top", "outcome": "The path has one saddle.", "over_the_free_gas_and_the_bare_film_eV": {"before the top": {"r²SCAN+rVV10": -0.08, "r²SCAN": -0.02, "rev-vdW-DF2": -0.1, "PBE0-D3(BJ)": -0.11}, "top": {"r²SCAN+rVV10": 2.83, "r²SCAN": 2.91, "rev-vdW-DF2": 2.84, "PBE0-D3(BJ)": 2.85}, "products": {"r²SCAN+rVV10": -0.06, "r²SCAN": -0.2, "rev-vdW-DF2": -0.04, "PBE0-D3(BJ)": -0.1}}, "barrier_eV": {"r²SCAN+rVV10": 2.91, "r²SCAN": 2.93, "rev-vdW-DF2": 2.93, "PBE0-D3(BJ)": 2.96}, "r²SCAN+rVV10": {"zero-point_energies_to_add_eV": {"before the top": 0.02, "top": 0.13, "products": 0.18}, "top's_imaginary_wavenumber_with_the_rest_of_the_film_held_per_cm": 1311, "bare_film": {"M's_neighbours_Å": "O 1.62, O 1.62, O 1.64, C 1.83", "X's_neighbours_Å": "H 1.09, H 1.09, H 1.10, Si 1.83", "angles_at_X_from_M_degrees": [107, 112, 113], "distances_Å": {"M–X": 1.83}, "Bader_charges": {"M": 3.16, "X": -0.75}, "gap_at_Γ_eV": {"r²SCAN+rVV10": 6.2, "PBE0-D3(BJ)": 8.0}}, "before the top": {"distances_Å": {"M–X": 1.83, "M–Y": 4.02, "Y–H": 0.74, "X–H": 3.82}, "Bader_charges": {"M": 3.16, "X": -0.76, "Y": 0.0, "H": 0.0}, "Y's_neighbours_Å": "H 0.74", "gap_at_Γ_eV": {"r²SCAN+rVV10": 6.25, "PBE0-D3(BJ)": 8.08}}, "top": {"distances_Å": {"M–X": 2.16, "M–Y": 1.66, "Y–H": 1.12, "X–H": 1.37}, "Bader_charges": {"M": 3.2, "X": -0.5, "Y": -0.5, "H": 0.11}, "other_bonds_changed": {"made": {"Si(M)–H(H)": 1}}, "gap_at_Γ_eV": {"r²SCAN+rVV10": 5.06, "PBE0-D3(BJ)": 6.65}}, "products": {"distances_Å": {"M–Y": 1.46}, "Bader_charges": {"M": 3.13, "Y": -0.66}, "Y's_neighbours_Å": "Si 1.46", "gap_at_Γ_eV": {"r²SCAN+rVV10": 6.26, "PBE0-D3(BJ)": 8.06}}, "atoms_about_M_at_the_top_Å": "Si(M) 0.00 0.00 0.00; H(H) 1.01 -0.42 1.16; O -0.01 -1.29 -0.98; O 0.45 1.45 -0.63; O -1.62 0.28 0.20; H(Y) 1.63 -0.24 0.24; C(X) 0.01 -0.62 2.07; H -0.68 -1.46 1.97; H -0.46 0.22 2.59; H 0.86 -0.95 2.69; H 2.25 1.20 1.91; H 4.46 -0.13 -0.13", "rates": {"25 °C": {"log10_prefactor_per_s": 8.1, "log10_rate_once_there_per_s": -41.0, "log10_rate_at_1_bar_per_s": -42.3, "its_range_over_the_methods": [-43.7, -42.3], "free_energy_of_reaction_eV": 0.01}, "400 °C": {"log10_prefactor_per_s": 8.2, "log10_rate_once_there_per_s": -13.6, "log10_rate_at_1_bar_per_s": -15.1, "its_range_over_the_methods": [-15.7, -15.1], "free_energy_of_reaction_eV": -0.04}, "900 °C": {"log10_prefactor_per_s": 8.1, "log10_rate_once_there_per_s": -4.4, "log10_rate_at_1_bar_per_s": -5.8, "its_range_over_the_methods": [-6.2, -5.8], "free_energy_of_reaction_eV": -0.05}}}}, {"cell": 1, "atoms_M_and_X": [24, 37], "chosen_for": "being typical", "outcome": "The path has one saddle.", "over_the_free_gas_and_the_bare_film_eV": {"before the top": {"r²SCAN+rVV10": -0.01, "r²SCAN": 0.07, "rev-vdW-DF2": 0.02, "PBE0-D3(BJ)": -0.03}, "top": {"r²SCAN+rVV10": 2.93, "r²SCAN": 3.01, "rev-vdW-DF2": 2.92, "PBE0-D3(BJ)": 2.95}, "products": {"r²SCAN+rVV10": -0.03, "r²SCAN": -0.15, "rev-vdW-DF2": -0.02, "PBE0-D3(BJ)": -0.04}}, "barrier_eV": {"r²SCAN+rVV10": 2.94, "r²SCAN": 2.94, "rev-vdW-DF2": 2.9, "PBE0-D3(BJ)": 2.98}, "r²SCAN+rVV10": {"zero-point_energies_to_add_eV": {"before the top": 0.06, "top": 0.14, "products": 0.19}, "top's_imaginary_wavenumber_with_the_rest_of_the_film_held_per_cm": 1244, "bare_film": {"M's_neighbours_Å": "O 1.61, O 1.62, O 1.64, C 1.83", "X's_neighbours_Å": "H 1.09, H 1.09, H 1.09, Si 1.83", "angles_at_X_from_M_degrees": [110, 111, 112], "distances_Å": {"M–X": 1.83}, "Bader_charges": {"M": 3.16, "X": -0.74}, "gap_at_Γ_eV": {"r²SCAN+rVV10": 6.2, "PBE0-D3(BJ)": 8.0}}, "before the top": {"distances_Å": {"M–X": 1.83, "M–Y": 3.15, "Y–H": 0.74, "X–H": 3.11}, "Bader_charges": {"M": 3.16, "X": -0.73, "Y": 0.03, "H": -0.03}, "Y's_neighbours_Å": "H 0.74", "gap_at_Γ_eV": {"r²SCAN+rVV10": 6.26, "PBE0-D3(BJ)": 8.06}}, "top": {"distances_Å": {"M–X": 2.14, "M–Y": 1.66, "Y–H": 1.14, "X–H": 1.35}, "Bader_charges": {"M": 3.2, "X": -0.51, "Y": -0.52, "H": 0.12}, "other_bonds_changed": {"made": {"Si(M)–H(H)": 1}}, "gap_at_Γ_eV": {"r²SCAN+rVV10": 4.99, "PBE0-D3(BJ)": 6.57}}, "products": {"distances_Å": {"M–Y": 1.46}, "Bader_charges": {"M": 3.13, "Y": -0.66}, "Y's_neighbours_Å": "Si 1.46", "gap_at_Γ_eV": {"r²SCAN+rVV10": 6.26, "PBE0-D3(BJ)": 8.05}}, "atoms_about_M_at_the_top_Å": "Si(M) 0.00 0.00 0.00; H(H) 1.04 0.64 -1.04; O 0.61 -1.44 0.46; O -1.50 0.15 -0.66; O -0.33 0.61 1.50; H(Y) 0.54 -0.25 -1.55; C(X) 1.48 1.54 -0.15; H 2.12 1.20 0.67; H 0.90 2.41 0.13; H 2.14 1.81 -0.99; Si -2.88 -0.66 -0.50; H 0.23 -2.66 -2.47; H 1.92 -2.42 -2.02; C 1.04 -3.05 -1.84; H 1.72 1.86 2.73; H 2.21 -0.12 -3.57; H 3.60 0.14 -2.49", "rates": {"25 °C": {"log10_prefactor_per_s": 10.3, "log10_rate_once_there_per_s": -39.3, "log10_rate_at_1_bar_per_s": -44.2, "its_range_over_the_methods": [-45.6, -44.1], "free_energy_of_reaction_eV": 0.06}, "400 °C": {"log10_prefactor_per_s": 10.4, "log10_rate_once_there_per_s": -11.6, "log10_rate_at_1_bar_per_s": -16.0, "its_range_over_the_methods": [-16.6, -15.9], "free_energy_of_reaction_eV": 0.04}, "900 °C": {"log10_prefactor_per_s": 10.2, "log10_rate_once_there_per_s": -2.4, "log10_rate_at_1_bar_per_s": -6.4, "its_range_over_the_methods": [-6.7, -6.4], "free_energy_of_reaction_eV": 0.06}}}}, {"cell": 1, "atoms_M_and_X": [30, 33], "chosen_for": "low products", "outcome": "The path has one saddle.", "over_the_free_gas_and_the_bare_film_eV": {"before the top": {"r²SCAN+rVV10": 0.22, "r²SCAN": 0.31, "rev-vdW-DF2": 0.25, "PBE0-D3(BJ)": 0.2}, "top": {"r²SCAN+rVV10": 2.76, "r²SCAN": 2.83, "rev-vdW-DF2": 2.75, "PBE0-D3(BJ)": 2.77}, "products": {"r²SCAN+rVV10": -0.12, "r²SCAN": -0.31, "rev-vdW-DF2": -0.16, "PBE0-D3(BJ)": -0.17}}, "barrier_eV": {"r²SCAN+rVV10": 2.54, "r²SCAN": 2.52, "rev-vdW-DF2": 2.5, "PBE0-D3(BJ)": 2.57}, "r²SCAN+rVV10": {"zero-point_energies_to_add_eV": {"before the top": 0.12, "top": 0.13, "products": 0.18}, "top's_imaginary_wavenumber_with_the_rest_of_the_film_held_per_cm": 1362, "bare_film": {"M's_neighbours_Å": "O 1.63, O 1.63, O 1.63, C 1.83", "X's_neighbours_Å": "H 1.09, H 1.09, H 1.10, Si 1.83", "angles_at_X_from_M_degrees": [110, 111, 112], "distances_Å": {"M–X": 1.83}, "Bader_charges": {"M": 3.15, "X": -0.73}, "gap_at_Γ_eV": {"r²SCAN+rVV10": 6.2, "PBE0-D3(BJ)": 8.0}}, "before the top": {"distances_Å": {"M–X": 1.84, "M–Y": 2.9, "Y–H": 0.74, "X–H": 2.76}, "Bader_charges": {"M": 3.15, "X": -0.8, "Y": 0.01, "H": -0.01}, "Y's_neighbours_Å": "H 0.74", "gap_at_Γ_eV": {"r²SCAN+rVV10": 6.2, "PBE0-D3(BJ)": 8.02}}, "top": {"distances_Å": {"M–X": 2.13, "M–Y": 1.68, "Y–H": 1.1, "X–H": 1.4}, "Bader_charges": {"M": 3.2, "X": -0.58, "Y": -0.47, "H": 0.12}, "other_bonds_changed": {"made": {"Si(M)–H(H)": 1}}, "gap_at_Γ_eV": {"r²SCAN+rVV10": 4.71, "PBE0-D3(BJ)": 6.28}}, "products": {"distances_Å": {"M–Y": 1.46}, "Bader_charges": {"M": 3.13, "Y": -0.66}, "Y's_neighbours_Å": "Si 1.46", "gap_at_Γ_eV": {"r²SCAN+rVV10": 6.28, "PBE0-D3(BJ)": 8.1}}, "atoms_about_M_at_the_top_Å": "Si(M) 0.00 0.00 0.00; H(H) -1.45 -0.64 -0.25; O 0.90 -0.64 -1.19; O 0.00 1.64 0.06; O 0.91 -0.29 1.35; H(Y) -1.37 0.21 -0.95; C(X) -1.13 -1.71 0.59; H -0.37 -2.42 0.27; H -1.19 -1.66 1.67; H -2.09 -2.07 0.20; O -0.50 -1.20 -3.37; O -1.57 1.22 -3.76", "rates": {"25 °C": {"log10_prefactor_per_s": 12.0, "log10_rate_once_there_per_s": -31.0, "log10_rate_at_1_bar_per_s": -41.4, "its_range_over_the_methods": [-42.5, -41.2], "free_energy_of_reaction_eV": -0.06}, "400 °C": {"log10_prefactor_per_s": 11.7, "log10_rate_once_there_per_s": -7.3, "log10_rate_at_1_bar_per_s": -14.8, "its_range_over_the_methods": [-15.3, -14.7], "free_energy_of_reaction_eV": -0.1}, "900 °C": {"log10_prefactor_per_s": 11.5, "log10_rate_once_there_per_s": 0.6, "log10_rate_at_1_bar_per_s": -5.8, "its_range_over_the_methods": [-6.1, -5.7], "free_energy_of_reaction_eV": -0.1}}}}, {"cell": 3, "atoms_M_and_X": [8, 33], "chosen_for": "being typical", "outcome": "The path has one saddle.", "over_the_free_gas_and_the_bare_film_eV": {"before the top": {"r²SCAN+rVV10": -0.07, "r²SCAN": 0.02, "rev-vdW-DF2": -0.05, "PBE0-D3(BJ)": -0.1}, "top": {"r²SCAN+rVV10": 2.93, "r²SCAN": 3.02, "rev-vdW-DF2": 2.94, "PBE0-D3(BJ)": 2.94}, "products": {"r²SCAN+rVV10": 0.01, "r²SCAN": -0.15, "rev-vdW-DF2": 0.0, "PBE0-D3(BJ)": -0.02}}, "barrier_eV": {"r²SCAN+rVV10": 3.0, "r²SCAN": 3.01, "rev-vdW-DF2": 3.0, "PBE0-D3(BJ)": 3.04}, "r²SCAN+rVV10": {"zero-point_energies_to_add_eV": {"before the top": 0.07, "top": 0.14, "products": 0.19}, "top's_imaginary_wavenumber_with_the_rest_of_the_film_held_per_cm": 1129, "bare_film": {"M's_neighbours_Å": "O 1.63, O 1.63, O 1.64, C 1.83", "X's_neighbours_Å": "H 1.09, H 1.09, H 1.10, Si 1.83", "angles_at_X_from_M_degrees": [109, 111, 113], "distances_Å": {"M–X": 1.83}, "Bader_charges": {"M": 3.15, "X": -0.81}, "gap_at_Γ_eV": {"r²SCAN+rVV10": 6.27, "PBE0-D3(BJ)": 8.08}}, "before the top": {"distances_Å": {"M–X": 1.83, "M–Y": 4.09, "Y–H": 0.75, "X–H": 3.52}, "Bader_charges": {"M": 3.15, "X": -0.76, "Y": -0.01, "H": 0.01}, "Y's_neighbours_Å": "H 0.75", "gap_at_Γ_eV": {"r²SCAN+rVV10": 6.35, "PBE0-D3(BJ)": 8.14}}, "top": {"distances_Å": {"M–X": 2.09, "M–Y": 1.67, "Y–H": 1.19, "X–H": 1.31}, "Bader_charges": {"M": 3.18, "X": -0.52, "Y": -0.55, "H": 0.14}, "other_bonds_changed": {"made": {"Si(M)–H(H)": 1}}, "gap_at_Γ_eV": {"r²SCAN+rVV10": 4.94, "PBE0-D3(BJ)": 6.53}}, "products": {"distances_Å": {"M–Y": 1.47}, "Bader_charges": {"M": 3.13, "Y": -0.66}, "Y's_neighbours_Å": "Si 1.47", "gap_at_Γ_eV": {"r²SCAN+rVV10": 6.29, "PBE0-D3(BJ)": 8.08}}, "atoms_about_M_at_the_top_Å": "Si(M) 0.00 0.00 0.00; H(H) 1.21 -0.84 -0.64; O -0.93 0.50 -1.25; O -0.49 -0.87 1.30; H(Y) 0.21 -1.46 -0.78; O 0.09 1.48 0.79; C(X) 2.07 0.09 -0.29; H 2.33 0.24 0.76; H 2.13 1.01 -0.86; H 2.79 -0.63 -0.71; Si -0.62 1.98 2.14; H 1.00 -1.15 -2.90; C 0.75 -0.25 -3.47", "rates": {"25 °C": {"log10_prefactor_per_s": 10.6, "log10_rate_once_there_per_s": -40.1, "log10_rate_at_1_bar_per_s": -44.2, "its_range_over_the_methods": [-45.8, -44.2], "free_energy_of_reaction_eV": 0.09}, "400 °C": {"log10_prefactor_per_s": 10.6, "log10_rate_once_there_per_s": -11.8, "log10_rate_at_1_bar_per_s": -16.0, "its_range_over_the_methods": [-16.7, -16.0], "free_energy_of_reaction_eV": 0.05}, "900 °C": {"log10_prefactor_per_s": 10.5, "log10_rate_once_there_per_s": -2.4, "log10_rate_at_1_bar_per_s": -6.4, "its_range_over_the_methods": [-6.8, -6.4], "free_energy_of_reaction_eV": 0.06}}}}, {"cell": 3, "atoms_M_and_X": [16, 38], "chosen_for": "being typical", "outcome": "The path has one saddle.", "over_the_free_gas_and_the_bare_film_eV": {"before the top": {"r²SCAN+rVV10": -0.06, "r²SCAN": 0.03, "rev-vdW-DF2": -0.05, "PBE0-D3(BJ)": -0.07}, "top": {"r²SCAN+rVV10": 2.91, "r²SCAN": 3.01, "rev-vdW-DF2": 2.91, "PBE0-D3(BJ)": 2.94}, "products": {"r²SCAN+rVV10": 0.03, "r²SCAN": -0.12, "rev-vdW-DF2": 0.05, "PBE0-D3(BJ)": 0.01}}, "barrier_eV": {"r²SCAN+rVV10": 2.97, "r²SCAN": 2.98, "rev-vdW-DF2": 2.96, "PBE0-D3(BJ)": 3.01}, "r²SCAN+rVV10": {"zero-point_energies_to_add_eV": {"before the top": 0.06, "top": 0.14, "products": 0.19}, "top's_imaginary_wavenumber_with_the_rest_of_the_film_held_per_cm": 1269, "bare_film": {"M's_neighbours_Å": "O 1.62, O 1.63, O 1.63, C 1.84", "X's_neighbours_Å": "H 1.09, H 1.09, H 1.10, Si 1.84", "angles_at_X_from_M_degrees": [111, 111, 111], "distances_Å": {"M–X": 1.84}, "Bader_charges": {"M": 3.16, "X": -0.76}, "gap_at_Γ_eV": {"r²SCAN+rVV10": 6.27, "PBE0-D3(BJ)": 8.08}}, "before the top": {"distances_Å": {"M–X": 1.84, "M–Y": 4.49, "Y–H": 0.74, "X–H": 3.38}, "Bader_charges": {"M": 3.16, "X": -0.75, "Y": 0.01, "H": -0.01}, "Y's_neighbours_Å": "H 0.74", "gap_at_Γ_eV": {"r²SCAN+rVV10": 6.32, "PBE0-D3(BJ)": 8.13}}, "top": {"distances_Å": {"M–X": 2.17, "M–Y": 1.67, "Y–H": 1.13, "X–H": 1.35}, "Bader_charges": {"M": 3.19, "X": -0.49, "Y": -0.51, "H": 0.12}, "other_bonds_changed": {"made": {"Si(M)–H(H)": 1}}, "gap_at_Γ_eV": {"r²SCAN+rVV10": 4.8, "PBE0-D3(BJ)": 6.38}}, "products": {"distances_Å": {"M–Y": 1.47}, "Bader_charges": {"M": 3.13, "Y": -0.67}, "Y's_neighbours_Å": "Si 1.47", "gap_at_Γ_eV": {"r²SCAN+rVV10": 6.34, "PBE0-D3(BJ)": 8.12}}, "atoms_about_M_at_the_top_Å": "Si(M) 0.00 0.00 0.00; H(H) 0.43 0.06 1.55; O 0.80 -1.24 -0.71; O 0.12 1.54 -0.55; O -1.51 -0.38 -0.55; H(Y) 1.35 0.29 0.94; C(X) -0.81 -0.26 2.00; H -1.65 0.43 1.93; H -1.12 -1.30 1.92; H -0.32 -0.11 2.98; Si 1.94 -2.32 -0.31; O 1.82 -2.50 1.32; O 2.55 2.45 -0.01", "rates": {"25 °C": {"log10_prefactor_per_s": 10.1, "log10_rate_once_there_per_s": -40.0, "log10_rate_at_1_bar_per_s": -44.0, "its_range_over_the_methods": [-45.6, -44.0], "free_energy_of_reaction_eV": 0.12}, "400 °C": {"log10_prefactor_per_s": 10.2, "log10_rate_once_there_per_s": -12.0, "log10_rate_at_1_bar_per_s": -15.9, "its_range_over_the_methods": [-16.7, -15.9], "free_energy_of_reaction_eV": 0.08}, "900 °C": {"log10_prefactor_per_s": 10.0, "log10_rate_once_there_per_s": -2.7, "log10_rate_at_1_bar_per_s": -6.4, "its_range_over_the_methods": [-6.8, -6.4], "free_energy_of_reaction_eV": 0.09}}}}, {"cell": 3, "atoms_M_and_X": [17, 39], "chosen_for": "a low top", "outcome": "The path has one saddle. The barrier counts from another minimum of the molecule's, which lies 0.14 eV under the path's start.", "over_the_free_gas_and_the_bare_film_eV": {"before the top": {"r²SCAN+rVV10": -0.07, "r²SCAN": 0.0, "rev-vdW-DF2": -0.09, "PBE0-D3(BJ)": -0.11}, "top": {"r²SCAN+rVV10": 2.85, "r²SCAN": 2.94, "rev-vdW-DF2": 2.83, "PBE0-D3(BJ)": 2.86}, "products": {"r²SCAN+rVV10": -0.11, "r²SCAN": -0.28, "rev-vdW-DF2": -0.1, "PBE0-D3(BJ)": -0.15}}, "barrier_eV": {"r²SCAN+rVV10": 2.92, "r²SCAN": 2.95, "rev-vdW-DF2": 2.92, "PBE0-D3(BJ)": 2.97}, "r²SCAN+rVV10": {"zero-point_energies_to_add_eV": {"before the top": 0.04, "top": 0.14, "products": 0.18}, "top's_imaginary_wavenumber_with_the_rest_of_the_film_held_per_cm": 1261, "bare_film": {"M's_neighbours_Å": "O 1.62, O 1.63, O 1.64, C 1.84", "X's_neighbours_Å": "H 1.09, H 1.09, H 1.09, Si 1.84", "angles_at_X_from_M_degrees": [109, 110, 115], "distances_Å": {"M–X": 1.84}, "Bader_charges": {"M": 3.15, "X": -0.76}, "gap_at_Γ_eV": {"r²SCAN+rVV10": 6.27, "PBE0-D3(BJ)": 8.08}}, "before the top": {"distances_Å": {"M–X": 1.84, "M–Y": 5.3, "Y–H": 0.74, "X–H": 3.58}, "Bader_charges": {"M": 3.15, "X": -0.79, "Y": -0.01, "H": 0.01}, "Y's_neighbours_Å": "H 0.74", "gap_at_Γ_eV": {"r²SCAN+rVV10": 6.31, "PBE0-D3(BJ)": 8.13}}, "top": {"distances_Å": {"M–X": 2.14, "M–Y": 1.68, "Y–H": 1.12, "X–H": 1.36}, "Bader_charges": {"M": 3.19, "X": -0.54, "Y": -0.51, "H": 0.12}, "other_bonds_changed": {"made": {"Si(M)–H(H)": 1}}, "gap_at_Γ_eV": {"r²SCAN+rVV10": 4.94, "PBE0-D3(BJ)": 6.53}}, "products": {"distances_Å": {"M–Y": 1.47}, "Bader_charges": {"M": 3.12, "Y": -0.66}, "Y's_neighbours_Å": "Si 1.47", "gap_at_Γ_eV": {"r²SCAN+rVV10": 6.32, "PBE0-D3(BJ)": 8.12}}, "atoms_about_M_at_the_top_Å": "Si(M) 0.00 0.00 0.00; H(H) 1.58 -0.05 -0.34; O -0.12 -0.32 1.60; O -0.61 1.41 -0.59; O -1.17 -1.00 -0.61; H(Y) 1.41 0.87 0.27; C(X) 1.46 -1.28 -0.90; H 1.31 -2.13 -0.23; H 1.03 -1.48 -1.89; H 2.54 -1.14 -1.02; Si 0.90 -0.34 2.88; H 3.08 -0.07 1.74; H 2.79 2.22 0.10; C 2.61 -0.80 2.41; C 3.43 2.97 0.58", "rates": {"25 °C": {"log10_prefactor_per_s": 9.2, "log10_rate_once_there_per_s": -40.2, "log10_rate_at_1_bar_per_s": -43.0, "its_range_over_the_methods": [-44.5, -42.6], "free_energy_of_reaction_eV": -0.05}, "400 °C": {"log10_prefactor_per_s": 9.3, "log10_rate_once_there_per_s": -12.6, "log10_rate_at_1_bar_per_s": -15.5, "its_range_over_the_methods": [-16.2, -15.3], "free_energy_of_reaction_eV": -0.11}, "900 °C": {"log10_prefactor_per_s": 9.1, "log10_rate_once_there_per_s": -3.4, "log10_rate_at_1_bar_per_s": -6.2, "its_range_over_the_methods": [-6.6, -6.1], "free_energy_of_reaction_eV": -0.13}}}}], "run_times": ["r²SCAN+rVV10 relaxation of the film alone, in VASP, 3 runs (125 atoms): 247 to 296 s each on 16 vCPUs (AMD EPYC, Intel Xeon).", "a search for the reaction's paths with the learned potential PET-MAD and D3(BJ), 3 runs (127 atoms): 2,572 to 3,288 s each on 8 vCPUs (Intel Xeon).", "r²SCAN+rVV10 search for the saddle and its two sides, in VASP, with the learned potential PET-MAD choosing the steps, 6 runs (127 atoms): 1,539 to 2,781 s each on 16 vCPUs (AMD EPYC, Intel Xeon).", "r²SCAN+rVV10 relaxation of the products, in VASP, with the learned potential PET-MAD choosing the steps, 12 runs (122 atoms): 152 to 638 s each on 16 vCPUs (AMD EPYC, Intel Xeon).", "single points in r²SCAN+rVV10, then rev-vdW-DF2, then r²SCAN, then PBE0-D3(BJ), in VASP, 22 runs (2 to 127 atoms): 162 to 1,521 s each on 16 vCPUs (AMD EPYC, Intel Xeon).", "r²SCAN+rVV10 vibrations of the reacting atoms, by finite differences, in VASP, 24 runs (122 to 127 atoms): 465 to 2,420 s each on 16 vCPUs (AMD EPYC, Intel Xeon).", "r²SCAN+rVV10 single points with no spin, opposed spins and as a triplet, in VASP, 12 runs (122 to 127 atoms): 426 to 928 s each on 16 vCPUs (AMD EPYC, Intel Xeon).", "r²SCAN+rVV10 relaxation of the film once the gas is taken out, in VASP, with the learned potential PET-MAD choosing the steps, 6 runs (125 atoms): 149 to 345 s each on 16 vCPUs (AMD EPYC, Intel Xeon).", "r²SCAN+rVV10 relaxation and vibrations of the free gas, in VASP, 2 runs (2 to 5 atoms): 198 to 632 s each on 16 vCPUs (AMD EPYC, Intel Xeon)."]}